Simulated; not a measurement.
{"material": "amorphous Sn₄₃In₃₉Ga₁₈ oxide", "family": "amorphous oxide semiconductors", "design": {"base": "Sn", "second": "In", "second_percent": 39, "third": "Ga", "third_percent": 18, "fourth": null, "fourth_percent": 0}, "nominal_atomic_percent": {"Ga": 6.63, "In": 14.36, "O": 63.17, "Sn": 15.84}, "method": "One cell of this glass, which learned potentials quenched from the melt and DFT then relaxed. One cell's values scatter about the glass's. Springs kept the hot anions from pairing. So fast a quench leaves more disorder than a real glass has, and the composition may really crystallise or unmix. VASP then calculated the cells in r²SCAN+rVV10 at one k-point, without spin. A cell counts as relaxed if no force is over 0.15 eV/Å. A learned potential proposes how the ions follow a strain or a field, and directions in which it slides are pinned. That can leave one cell's modulus a fifth too high. The moduli are Voigt's averages, an upper bound. Neighbours are counted within 1.32 times the cation's usual distance to its three nearest anions, and their means are over the cations. The mean bond length averages each kind of bond's median. The formation energy is from the elements' crystals and molecules, whose runs had their own cutoff and k-meshes, with no correction. The electrons' responses are plain r²SCAN's. ε∞ is from our DFT code, by perturbation theory on a 3×3×3 mesh, with the cells as VASP had relaxed them. The ions' part of κ is VASP's, with Born charges from a finite field at one k-point. The spectrum is VASP's, of independent electrons on a 3×3×3 mesh, with the empty bands raised by HSE06's shift. Tauc's line is fitted where α is 30,000 to 200,000 per cm, and no gap is given where it ends well below the cells' lowest transitions. The index is at 633 nm, from our DFT code's ε∞, with that spectrum's dispersion.", "check_against_measurements": {"summary": "Against measurements on dense films and bulk glasses of oxides and oxynitrides, this method's mean error, and its root-mean-square error in a change, were: density 1% low and 5% (45 cases); Young's modulus 18% low and 21% (29 cases); index 1% high and 3% (34 cases); dielectric constant κ 3% low and 37% (76 cases); Tauc gap 13% low and 23% (31 cases, and 1 with no value). Over amorphous materials of all sorts, they were 1% high and 2% for 50 bond lengths, and 1% high and 13% for 53 coordination numbers. No formation energy or thermal conductivity was compared. Those cases had ε∞ from VASP's finite field at one k-point, so the index and κ with our DFT code's ε∞ haven't been compared with measurements.", "properties": {"density": {"bar": "met", "least_change_taken_as_resolved": "12%"}, "Young's modulus": {"bar": "missed, with an error in a change of 21% (23% among films), against a bar of 11% and 64% for predicting no change", "least_change_taken_as_resolved": "26%"}, "refractive index": {"bar": "missed, with an error in a change of 4.1% among films, against a bar of 3.5% and 19% for predicting no change", "least_change_taken_as_resolved": "7%"}, "dielectric constant κ": {"bar": "missed, with an error in a change of 37% (45% among films), against a bar of 15% and 90% for predicting no change", "least_change_taken_as_resolved": "57%"}, "mean bond length": {"bar": "missed, with an error in a change of 2.7% among films, against a bar of 2% and 22% for predicting no change", "least_change_taken_as_resolved": "4%"}, "mean coordination number": {"bar": "missed, with an error in a change of 13% (15% among films), against a bar of 10% and 69% for predicting no change", "least_change_taken_as_resolved": "17%"}}}, "atoms_in_the_cell": {"Ga": 7, "In": 15, "O": 65, "Sn": 16}, "density_g_per_cm3": 6.575, "youngs_modulus_gpa": 123.164, "mean_coordination": 5.632, "mean_bond_length_angstrom": 2.082, "formation_energy_ev_per_atom": -1.817, "static_dielectric_constant": 16.094, "refractive_index": 2.143, "bulk_modulus_gpa": 121.587, "shear_modulus_gpa": 46.262, "electronic_dielectric_constant": 4.335, "hse06_gap_between_levels_at_gamma_ev": 2.231, "failures": [], "structure_from_the_learned_potential": {"cubic_cell_side_angstrom": 10.931, "positions_angstrom": {"Ga": [[2.754, 5.829, 8.481], [6.142, 3.216, 4.068], [6.092, 9.014, 7.664], [4.822, 6.939, 10.697], [7.039, 6.172, 5.675], [7.131, 4.512, 1.407], [1.269, 3.332, 4.663]], "In": [[1.94, 4.265, 0.231], [0.576, 2.078, 7.767], [6.337, 5.257, 8.776], [9.841, 2.3, 1.006], [6.194, 7.701, 2.636], [9.941, 5.355, 2.131], [3.091, 0.668, 5.791], [8.239, 7.553, 0.158], [8.833, 10.427, 9.048], [10.133, 0.882, 4.207], [5.13, 10.154, 10.803], [0.808, 6.39, 4.892], [3.741, 4.779, 2.878], [4.753, 2.375, 0.806], [7.983, 9.086, 5.241]], "O": [[4.437, 10.027, 5.197], [7.357, 7.727, 7.02], [2.106, 9.75, 6.278], [7.684, 6.242, 1.769], [2.257, 4.886, 4.575], [10.887, 0.677, 6.135], [10.758, 0.494, 8.979], [9.447, 8.415, 9.595], [7.935, 1.193, 8.114], [0.692, 2.17, 3.4], [6.785, 10.269, 6.401], [8.416, 5.652, 8.777], [1.983, 6.192, 10.11], [4.467, 8.355, 7.385], [7.014, 9.92, 3.467], [7.33, 4.412, 4.755], [8.21, 0.66, 10.849], [9.29, 9.077, 1.543], [6.184, 3.191, 8.218], [9.038, 3.131, 10.146], [4.447, 8.976, 2.699], [8.842, 5.873, 6.159], [7.223, 7.391, 4.353], [3.107, 0.262, 0.512], [10.847, 7.666, 6.228], [5.358, 1.288, 9.943], [6.733, 9.0, 0.94], [2.272, 5.837, 1.875], [10.648, 4.409, 4.639], [2.56, 6.55, 6.717], [8.612, 3.724, 2.118], [0.862, 10.559, 3.081], [6.549, 6.839, 10.163], [10.07, 6.252, 0.146], [0.655, 1.129, 0.63], [1.93, 2.386, 6.074], [3.286, 4.171, 7.602], [5.682, 3.725, 2.337], [2.967, 2.971, 1.835], [4.397, 5.891, 9.288], [6.094, 1.447, 4.508], [0.205, 3.924, 1.251], [5.741, 5.518, 6.763], [6.597, 9.734, 9.25], [2.022, 7.988, 3.933], [10.042, 3.574, 7.43], [3.856, 8.449, 0.095], [3.641, 3.386, 10.264], [3.406, 0.921, 3.603], [4.767, 6.446, 1.654], [10.442, 6.953, 3.312], [1.161, 8.353, 1.167], [6.444, 3.728, 10.814], [9.027, 0.994, 2.484], [10.922, 6.394, 8.518], [9.303, 9.393, 7.212], [5.772, 0.579, 1.639], [8.495, 2.012, 5.452], [1.357, 9.15, 9.37], [9.878, 9.621, 4.501], [4.372, 6.707, 4.636], [4.486, 3.781, 4.626], [0.871, 3.638, 9.368], [4.743, 1.418, 6.946], [2.472, 1.2, 8.569]], "Sn": [[0.143, 9.647, 6.316], [4.123, 2.497, 8.55], [6.763, 1.303, 6.473], [5.126, 10.772, 3.48], [2.972, 7.764, 1.97], [9.056, 3.926, 5.741], [1.54, 0.084, 10.034], [9.275, 7.255, 7.666], [10.079, 4.63, 9.255], [3.933, 5.162, 5.94], [1.979, 1.1, 2.182], [10.883, 8.836, 2.757], [0.497, 7.578, 10.219], [7.846, 10.549, 1.683], [3.479, 8.291, 5.649], [7.268, 2.202, 9.707]]}}, "structure_relaxed_by_dft": {"cubic_cell_side_angstrom": 10.916, "positions_angstrom": {"Ga": [[2.738, 5.808, 8.47], [6.148, 3.202, 4.039], [6.078, 9.007, 7.662], [4.811, 6.917, 10.681], [7.016, 6.176, 5.665], [7.111, 4.52, 1.376], [1.268, 3.326, 4.645]], "In": [[1.934, 4.263, 0.236], [0.578, 2.081, 7.753], [6.335, 5.232, 8.773], [9.824, 2.284, 1.005], [6.178, 7.681, 2.643], [9.919, 5.342, 2.14], [3.078, 0.661, 5.78], [8.227, 7.55, 0.16], [8.825, 10.413, 9.044], [10.1, 0.896, 4.227], [5.123, 10.133, 10.795], [0.804, 6.387, 4.881], [3.738, 4.772, 2.869], [4.733, 2.356, 0.806], [7.972, 9.101, 5.24]], "O": [[4.441, 9.997, 5.197], [7.337, 7.712, 7.02], [2.103, 9.731, 6.264], [7.671, 6.241, 1.777], [2.258, 4.884, 4.57], [10.883, 0.679, 6.14], [10.735, 0.509, 8.982], [9.437, 8.402, 9.577], [7.949, 1.187, 8.106], [0.675, 2.165, 3.382], [6.777, 10.278, 6.411], [8.408, 5.638, 8.76], [1.986, 6.191, 10.11], [4.448, 8.335, 7.392], [7.011, 9.922, 3.475], [7.321, 4.421, 4.729], [8.189, 0.67, 10.849], [9.282, 9.088, 1.525], [6.201, 3.153, 8.15], [9.031, 3.126, 10.128], [4.439, 8.974, 2.683], [8.836, 5.878, 6.145], [7.228, 7.401, 4.347], [3.113, 0.261, 0.506], [10.846, 7.651, 6.238], [5.362, 1.289, 9.926], [6.717, 8.983, 0.951], [2.254, 5.832, 1.882], [10.621, 4.407, 4.599], [2.557, 6.535, 6.707], [8.581, 3.707, 2.096], [0.886, 10.537, 3.088], [6.545, 6.836, 10.143], [10.054, 6.257, 0.161], [0.649, 1.103, 0.634], [1.932, 2.39, 6.064], [3.279, 4.149, 7.587], [5.67, 3.703, 2.302], [2.95, 2.966, 1.843], [4.391, 5.853, 9.277], [6.087, 1.44, 4.512], [0.19, 3.921, 1.231], [5.737, 5.478, 6.759], [6.594, 9.723, 9.254], [2.043, 7.968, 3.938], [10.034, 3.581, 7.406], [3.839, 8.433, 0.089], [3.627, 3.362, 10.253], [3.401, 0.92, 3.603], [4.757, 6.422, 1.655], [10.431, 6.954, 3.302], [1.157, 8.361, 1.16], [6.438, 3.771, 10.736], [9.017, 0.989, 2.496], [0.001, 6.379, 8.509], [9.282, 9.379, 7.205], [5.767, 0.585, 1.644], [8.478, 2.019, 5.455], [1.336, 9.138, 9.329], [9.877, 9.609, 4.501], [4.41, 6.696, 4.639], [4.491, 3.771, 4.61], [0.889, 3.637, 9.344], [4.719, 1.398, 6.936], [2.468, 1.182, 8.558]], "Sn": [[0.143, 9.633, 6.329], [4.111, 2.483, 8.533], [6.741, 1.332, 6.49], [5.122, 10.759, 3.486], [2.962, 7.756, 1.967], [9.041, 3.937, 5.721], [1.536, 0.077, 10.018], [9.264, 7.242, 7.656], [10.073, 4.618, 9.241], [3.931, 5.142, 5.931], [1.974, 1.094, 2.181], [10.86, 8.837, 2.751], [0.494, 7.57, 10.206], [7.825, 10.543, 1.689], [3.476, 8.272, 5.646], [7.266, 2.2, 9.686]]}}, "run_times": ["melt and quench on the learned potential PET-MAD-S 1.6, 3 runs (98 to 103 atoms): 2,195 to 3,786 s each on 16 vCPUs (AMD EPYC, Intel Xeon).", "r²SCAN response to a field in our DFT code, 4 runs (98 to 103 atoms): 29 to 32 s each on one H100."]}